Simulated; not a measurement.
{"formula": "HfPdIn5", "space_group": "P4/mmm", "property": "orbital make-up of the electronic states", "method": {"name": "r²SCAN, with Löwdin's projections of the states", "program": "our DFT code", "known_error": "In our tests on 61 crystals, our DFT code and VASP agreed within 0.05 eV on a centre and 1 point on a share nine times in ten, but another choice of orbitals often changes a share by 10 to 60% of itself, and typically moves a centre by 0.1 eV, or by 0.3 for an early metal's d and 0.7 for a metal's p."}, "notes": ["Our DFT code projects the states on free atoms' orbitals, made orthogonal by Löwdin's method, and our own script averages over energy, so counts and shares are approximate.", "A shell's centre is the mean energy of the middle 80% of its filled states, over all its element's atoms, and its marks are the means around their 10% and 90% points. Its count includes its share of the bonds, so a formally empty shell has one too.", "Energies are from the Fermi level, and states are counted down to −12 eV, or −17 for Hf 5d, In 5s and In 5p. A shell may have gaps between its marks, so its centre is a mean and needn't be a level. Weight in a distant band can pull a mark far out, and the centre too.", "Densities of states are of both spins, and are converged to about 5%, except beside narrow peaks and in dips. Those at the Fermi level are averaged over about 0.1 eV, so beside a steep edge they take in its tail.", "The rest of the states lies in shells that aren't named, such as most elements' outer s, or in no orbital, as between the atoms. Most metals' empty p shells aren't projected on, so their neighbours' counts and shares take in part of that weight.", "These states are calculated without spin–orbit coupling, which would split Hf 5d and In 5p."], "values": {"filled_shells": {"Hf 5d": {"electrons_per_atom": 3.2, "centre_eV": -2.52, "lower_mark_eV": -6.3, "upper_mark_eV": -0.5}, "Pd 4d": {"electrons_per_atom": 9.3, "centre_eV": -3.93, "lower_mark_eV": -5.2, "upper_mark_eV": -2.5}, "In 5s": {"electrons_per_atom": 1.1, "centre_eV": -6.23, "lower_mark_eV": -9.4, "upper_mark_eV": -1.8}, "In 5p": {"electrons_per_atom": 2.0, "centre_eV": -3.94, "lower_mark_eV": -8.1, "upper_mark_eV": -1.0}}, "states_at_the_fermi_level_per_eV_per_atom": 0.35, "mean_states_per_eV_per_atom_in_ranges_from_the_fermi_level": {"−1.5 to 0 eV": 0.34, "−0.3 to 0 eV": 0.3, "0 to 0.3 eV": 0.47, "0 to 1.5 eV": 0.59}, "shares_at_the_fermi_level_percent": {"In 5p": 40, "Hf 5d": 29, "In 5s": 18, "Pd 4d": 7, "the rest": 7}, "states_at_the_fermi_level_per_eV_per_atom_of_its_element": {"Hf 5d": 0.71, "Pd 4d": 0.16, "In 5s": 0.086, "In 5p": 0.19}}, "structure": {"cell": {"a": 4.653, "c": 7.142}, "sites": [["Hf", "1a", 0, 0, 0], ["Pd", "1b", 0, 0, 0.5], ["In", "1c", 0.5, 0.5, 0], ["In", "4i", 0, 0.5, 0.2876]], "relaxed_in": "r²SCAN", "starting_structure": "a calculated one from the Alexandria database"}, "ground_state": {"method": "r²SCAN", "program": "our DFT code", "energy_above_hull_meV_per_atom": 89, "magnetic_order": "none"}, "notes_on_the_results": {"notes": ["Within 1.5 eV of the Fermi level the density of states, per eV and atom and averaged over about 0.1 eV, is highest (0.83) at +0.70 eV. Within 1.5 eV of the Fermi level it is lowest (0.29) at −0.10 eV."]}, "run_times": {"this_property": ["Our DFT code, r²SCAN single point with density of states (7 atoms, 320 k-points, 1,764-point k-mesh for the density of states): 59 s on 4 vCPUs (Intel Xeon)."]}}